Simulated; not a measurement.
{"material": "amorphous Al₇₁Nb₂₉ oxide", "nominal_atomic_percent": {"Al": 25.45, "Nb": 10.39, "O": 64.16}, "how_its_cells_were_made": "The learned potential PET-MAD-S 1.6 cooled 6 melts of about 100 atoms (starting temperature 3200 to 3800 K) at 70 to 85 K/ps, with its pressure corrected to DFT's, to 45% of their starting temperature, and then to 300 K in a few ps. VASP, in r²SCAN+rVV10 without spin, then relaxed each glass's atoms and volume at 0 K. Springs kept the hot anions from pairing. So fast a quench leaves more disorder than a real glass has, and the composition may really crystallise or unmix.", "cell": "Number 1 of 6. One cell's values scatter about the glass's.", "atoms_in_the_cell": {"Al": 26, "Nb": 10, "O": 64}, "structure": {"method": "A learned potential's quench, last relaxed in r²SCAN+rVV10 by our DFT code.", "cubic_cell_side_angstrom": 10.582, "positions_angstrom": {"Al": [[2.83, 2.83, 2.36], [3.87, 7.05, 9.53], [0.53, 3.36, 9.26], [2.73, 7.47, 2.18], [6.79, 8.93, 8.8], [6.28, 1.17, 7.74], [7.81, 8.85, 1.4], [7.88, 3.21, 8.59], [9.34, 5.17, 6.21], [0.39, 3.21, 4.45], [9.58, 8.74, 9.97], [10.5, 2.2, 1.71], [10.57, 5.94, 3.29], [1.18, 6.36, 0.33], [9.73, 5.63, 9.32], [0.83, 1.12, 6.61], [1.13, 0.83, 9.71], [5.51, 9.21, 2.48], [5.55, 3.71, 3.49], [6.37, 3.91, 6.53], [7.21, 1.49, 1.97], [3.85, 6.14, 4.6], [5.8, 6.47, 2.76], [3.89, 0.76, 0.28], [9.37, 0.36, 8.29], [2.83, 10.47, 2.54]], "Nb": [[1.83, 5.39, 7.2], [3.69, 10.02, 7.85], [10.45, 9.4, 3.0], [6.69, 7.01, 6.03], [7.95, 4.45, 1.64], [8.43, 0.9, 4.93], [5.08, 3.8, 0.16], [2.13, 8.73, 5.51], [4.99, 1.02, 4.75], [6.81, 6.18, 9.88]], "O": [[5.45, 7.01, 4.6], [9.69, 0.49, 6.47], [6.15, 5.61, 1.15], [5.89, 5.57, 6.86], [4.22, 2.4, 3.39], [8.68, 2.46, 1.53], [2.82, 6.35, 8.33], [6.92, 1.54, 3.7], [0.68, 4.91, 10.16], [1.3, 7.46, 6.39], [5.64, 10.34, 8.67], [4.48, 5.15, 3.29], [6.13, 2.94, 7.95], [10.44, 5.58, 7.52], [0.12, 0.59, 2.32], [0.78, 9.78, 4.66], [2.96, 5.19, 5.72], [3.43, 8.75, 9.08], [6.21, 3.06, 1.79], [9.42, 3.81, 9.11], [8.51, 9.41, 8.63], [6.95, 0.82, 6.11], [0.64, 2.23, 0.1], [4.97, 2.0, 10.29], [7.07, 4.01, 10.11], [10.49, 7.24, 9.92], [7.98, 1.43, 8.58], [2.74, 7.44, 4.11], [3.85, 8.77, 6.44], [1.31, 2.4, 5.61], [5.66, 3.17, 5.17], [4.87, 5.32, 9.6], [8.16, 3.92, 6.74], [4.31, 10.15, 1.51], [2.65, 1.31, 1.49], [9.44, 2.34, 4.35], [0.37, 1.65, 8.28], [1.81, 9.06, 2.23], [4.57, 0.95, 6.65], [1.12, 3.11, 2.82], [8.39, 6.5, 5.57], [3.53, 3.89, 1.13], [10.57, 10.16, 9.56], [7.57, 8.12, 10.38], [1.84, 3.78, 8.1], [2.84, 0.61, 9.45], [3.25, 0.18, 4.22], [6.88, 7.95, 2.53], [10.11, 7.6, 3.46], [1.94, 10.35, 6.95], [8.55, 5.8, 0.4], [5.59, 7.58, 9.27], [7.02, 4.95, 3.3], [8.75, 10.01, 3.86], [6.67, 8.49, 7.06], [9.58, 4.74, 2.45], [1.31, 6.25, 2.13], [6.93, 10.39, 1.52], [9.51, 9.03, 1.21], [8.07, 6.14, 8.55], [5.61, 9.99, 4.08], [0.01, 4.93, 4.86], [4.5, 7.7, 2.28], [2.81, 7.01, 0.38]]}}, "density": {"method": "The volume that VASP's r²SCAN+rVV10 gave after the learned potential's quench.", "known_error": "It was 4% from the measured density (root mean square) in 45 oxide glasses and dense films.", "g_per_cm3": 3.72}, "thermal_conductivity": {"method": "Calculated by the harmonic theory of Allen and Feldman, in r²SCAN+rVV10 without spin, by our plane-wave PAW DFT code. That relaxed the cell's atoms again at its volume, to 0.003 eV/Å, and found its force constants by perturbation theory, at 500 eV and Γ. They were interpolated to 4×4×4 wavevectors, with the long-ranged forces of the Born charges. A mode's diffusivity sums its couplings to the others by the heat flux, and we gave that sum's delta function a Gaussian's standard deviation of 1.4 meV, which is four spacings of the lower half of the modes. The modes have Bose–Einstein statistics, and the structure is frozen at every temperature. Anharmonicity, the long free paths of sound waves, any electrons' heat and a film's interfaces are left out.", "known_error": "It usually reads low, and it failed its check on films. For about 55 bulk oxide glasses at room temperature, it gave a median 0.8 of the measured value, and 0.65 to 1.1 for eight in ten. About a quarter of those were measured as diffusivities, which we multiplied by our own heat capacities. For 19 oxide and nitride films the median was 0.8 too, but that range was 0.5 to 1.6, and it predicted the changes between one laboratory's films no better than assuming none. In–Zn and In–Ga–Zn oxides read 0.45 to 0.75, and no oxide of Hf or Zr could be checked. Other temperatures are nearly unchecked, and the cold values can be much lower still, as Si₃N₄'s was at 100 K.", "at_300_k_w_per_m_k": 1.06, "along_x_y_and_z_at_300_k_w_per_m_k": [1.06, 1.15, 0.954], "by_temperature_w_per_m_k": {"100 K": 0.451, "150 K": 0.673, "200 K": 0.84, "250 K": 0.965, "300 K": 1.06, "400 K": 1.18, "500 K": 1.25, "600 K": 1.29}}, "dielectric_response": {"method": "Perturbation theory in r²SCAN+rVV10 by our DFT code, on a shifted 2×2×2 mesh, with the ions' part from the harmonic modes at Γ. One soft mode can dominate that part in a cell.", "known_error": "These weren't themselves checked against measurements. In 356 oxide cells both constants were a median 2% above those of a method in VASP, whose static constant erred by about 25% against measured oxides. That one was 1.6 to 1.8 times too high for five of nine films with much La or Zr, and only 0.4 to 0.6 of the four highest measured constants, those of Nb₂O₅, SrTa₂O₆, LaLuO₃ and a bismuth borate.", "electronic_dielectric_constant": 3.38, "static_dielectric_constant": 10.6, "mean_born_charges_e": {"Al": 2.96, "Nb": 5.01, "O": -1.99}}, "run_times": ["r²SCAN+rVV10 relaxation, perturbation theory with a field and Allen–Feldman sums in our DFT code (100 atoms): 325 s on 16 vCPUs (AMD EPYC)."]}